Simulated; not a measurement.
{"formula": "Cs3HoTm2Se6", "space_group": "C2/m", "property": "effective masses", "method": {"name": "r²SCAN+rVV10 without spin–orbit coupling or phonons, as the bare bands' conductivity masses, averaged over each edge's carriers at 300 K", "program": "Our DFT code and BoltzTraP2 26.3.1", "known_error": "We have no test with 4f electrons in the core, and in our tests against HSE06 with spin–orbit coupling, r²SCAN's mean masses were 8% off for the electrons of 12 semiconductors and 13% off for the holes of nine, which were mostly too light."}, "notes": ["A carrier's mass is the harmonic mean over directions.", "The distance to the next band is the least at one k-point, among the states within 0.1 eV of the edge.", "Real 4f levels, which are left out, can lie within the gap, and then take the place of a band edge.", "Coordinates of k are in the reciprocal axes of the conventional cell.", "The remaining notes are on the crystal's structure and ground state.", "Ho and Tm are calculated as trivalent, with their 4f electrons held in the core, so those moments and levels are left out. Their PAW files are pslibrary's, regenerated with an added f projector that was set by agreement with VASP.", "Tm's empty 4f level may really lie below the conduction band, and narrow the gap.", "The gap in r²SCAN+rVV10 is usually too narrow, unless a real 4f level lies inside it."], "structure": {"cell": {"a": 7.204, "b": 12.481, "c": 8.641, "beta": 106.13}, "sites": [["Cs", "2a", 0, 0, 0], ["Cs", "4g", 0, 0.3339, 0], ["Ho", "2d", 0, 0.5, 0.5], ["Tm", "4h", 0, 0.1667, 0.5], ["Se", "4i", 0.2261, 0, 0.6846], ["Se", "8j", 0.2294, 0.3323, 0.6849]], "relaxed_in": "r²SCAN+rVV10", "starting_structure": "a calculated one from the Alexandria database"}, "values": {"electron_mass_mₑ": 0.45, "electron_masses_by_direction_mₑ": {"along b": 0.41, "along a": 0.41, "normal to the ab plane": 0.54}, "electron_density_of_states_mass_mₑ": 1.1, "effective_density_of_conduction_states_at_300_K_per_cm3": 2.9e+19, "conduction_bottom_at": "zone-boundary point k = (0, 1, 0)", "distance_to_the_next_conduction_band_eV": 0.53, "hole_mass_mₑ": 0.75, "hole_masses_by_direction_mₑ": {"along a": 0.53, "along b": 0.53, "normal to the ab plane": 4.2}, "hole_density_of_states_mass_mₑ": 1.5, "effective_density_of_valence_states_at_300_K_per_cm3": 4.5e+19, "valence_top_at": "Γ", "distance_to_the_next_valence_band_eV": 0.0}, "ground_state": {"method": "r²SCAN+rVV10", "program": "our DFT code", "energy_above_hull_meV_per_atom": 1, "magnetic_order_without_4f_moments": "none"}, "notes_on_the_results": {"notes": ["Two bands meet at the valence top, to within 5 meV."]}, "run_times": {"this_property": ["Our DFT code, r²SCAN+rVV10 single point with band energies, 6 runs (12 atoms, 30 k-points): from 8 s (bands at 33 k-points) to 43 s (bands at 320 k-points) on 16 vCPUs (Intel Xeon), summing to 2.9 min.", "BoltzTraP2, band interpolation and Boltzmann transport (12 atoms, 6 bands, 599 irreducible k-points): 35 s on 4 vCPUs (AMD EPYC).", "Together these used 49 vCPU-minutes."]}}